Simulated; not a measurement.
{"formula": "Sc3AgGa2", "space_group": "P4/mmm", "property": "relaxed structure and formation energy", "method": {"name": "r²SCAN", "program": "dft", "known_error": "On alloys and other crystals with few anions or none in our tests, it missed measured formation enthalpies by 0.05 eV per atom and volumes by 1.5% on average. Its competing phases and elements may have used any of our builds. Put on one zero, their energies agreed within 0.13 meV per atom in nine of ten, but about one magnetic run in fifty ended in another state."}, "notes": ["A learned potential took the relaxation's first steps, and DFT finished it. No distortion of lower symmetry was looked for, except any that an order of spins or orbitals brings, so the crystal may be unstable against one.", "The hull is built from a list of measured and predicted phases of these elements, in the same method. Most of those were relaxed by a learned potential and then loosely by DFT, which in a few left the potential's cell as it was.", "In our tests the cohesive energies of 22 transition metals missed by 0.4 eV per atom on average, and a compound carries its elements' errors in proportion.", "The states at the Fermi level are averaged over about 0.1 eV.", "A label such as Sc1 counts that element's sites, in the structure's order.", "The formation energy is relative to hcp Sc (ferromagnetic in r²SCAN, unlike the real metal; the moments lower that metal by about 40 meV per Sc atom), fcc Ag and α-Ga."], "caution": "Some of these results are doubtful; see the notes after them.", "structure": {"cell": {"a": 3.346, "c": 10.238}, "sites": [["Sc", "1a", 0, 0, 0], ["Sc", "2g", 0, 0, 0.3272], ["Ag", "1d", 0.5, 0.5, 0.5], ["Ga", "2h", 0.5, 0.5, 0.1666]], "relaxed_in": "r²SCAN", "before_relaxation": {"source": "a calculated one from the Alexandria database", "space_group": "P4/mmm", "cell": {"a": 3.272, "c": 10.858}, "sites": [["Sc", "1a", 0, 0, 0], ["Sc", "2g", 0, 0, 0.3281], ["Ag", "1d", 0.5, 0.5, 0.5], ["Ga", "2h", 0.5, 0.5, 0.1675]]}}, "values": {"formation_energy_eV_per_atom": -0.523, "energy_above_hull_meV_per_atom": 46, "cohesive_energy_eV_per_atom": 3.96, "band_gap_eV": 0.0, "states_at_fermi_level_per_eV_per_atom": 0.7, "unenhanced_sommerfeld_coefficient_mJ_per_K2_per_mol_of_atoms": 1.66, "density_g_per_cm3": 5.54, "volume_Å3_per_atom": 19.1, "magnetic_order": "none", "dimensions_of_bonding": 3, "is_polar": false, "nearest_neighbours_Å": {"Sc–Ga": 2.88, "Sc–Ag": 2.95}, "neighbours": {"Sc1": "8 Ga at 2.92 Å and 6 Sc at 3.35 Å", "Sc2": "4 Ga at 2.88 Å, 4 Ag at 2.95 Å and 6 Sc (5 at 3.35 and 1 at 3.54 Å)", "Ag": "8 Sc at 2.95 Å, 4 Ag at 3.35 Å and 2 Ga at 3.41 Å", "Ga": "8 Sc (4 at 2.88 and 4 at 2.92 Å), 5 Ga (4 at 3.35 and 1 at 3.41 Å) and 1 Ag at 3.41 Å"}, "lowest_mixture_of_other_formulas": [{"formula": "Sc3Ga2", "space_group": "I4/mcm", "share_of_atoms": 0.417, "formation_energy_eV_per_atom": -0.643, "structure_is_from": "the Materials Project"}, {"formula": "ScGa", "space_group": "Cmcm", "share_of_atoms": 0.333, "formation_energy_eV_per_atom": -0.683, "structure_is_from": "the Materials Project"}, {"formula": "ScAg2", "space_group": "I4/mmm", "share_of_atoms": 0.25, "formation_energy_eV_per_atom": -0.292, "structure_is_from": "the Materials Project"}], "energy_above_that_mixture_meV_per_atom": 46}, "notes_on_the_results": {"notes": ["Another structure of this formula, one from Alexandria in space group P-3m1, lies 17 meV per atom below the crystal. That structure has a formation energy of −0.540 eV per atom and 19.2 Å³ per atom, and is listed with 12 atoms in its primitive cell. On its own mesh of k-points, that structure's gap is zero in r²SCAN.", "No lower state came from starting with parallel or opposed spins."]}, "run_times": {"relaxation_and_ground_state": ["The learned potential PET-MAD, first guess at the structure, which DFT may not use (6 atoms): 10 s on 4 vCPUs (AMD EPYC).", "r²SCAN single point, 11 runs: from 8 s (6 atoms, 288 k-points, light settings) to 32 s (12 atoms, 144 k-points, spin-polarised, light settings) on 4 vCPUs (AMD EPYC), summing to 2.9 min.", "r²SCAN relaxation (6 atoms, 324 k-points, 8 steps): 18 s on 4 vCPUs (AMD EPYC).", "r²SCAN single point with band energies (6 atoms, 392 k-points, bands at 196 k-points): 18 s on 4 vCPUs (AMD EPYC).", "Together these used 15 vCPU-minutes."]}}